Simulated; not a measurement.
{"formula": "SrFe3O(PO4)3", "space_group": "P2_1/m", "property": "surface energy and band edges", "of": {"face": "(1 0 0)", "termination": "O, with 2 O at 1.03 Å beneath it as cut"}, "method": {"name": "r²SCAN+U (U = 2.5 eV on Fe) on a slab, with HSE06 for the band edges that are marked so", "program": "dft", "known_error": "Magnets with a gap are untested, and on ten faces of other crystals ionisation energies were on average 0.8 eV too low in r²SCAN and 0.4 eV off in HSE06, and up to 1.7 and 1.1 too low. No slab in those tests had a U."}, "notes": ["The slab was started in the crystal's magnetic order, and no other was tried at the face.", "The band edges are the crystal's own, and leave out the face's states in the gap.", "The moments are sizes, for each element's outermost atoms, however deep those lie. Each is within a sphere whose radius is about 0.4 of its atom's shortest bond, so a change in that bond at the face changes the value by that alone.", "The cut isn't flat, but goes round some atoms.", "With a U, the d or f electrons at a face may have several states, and no other was sought.", "The slab is bare and stoichiometric. A learned potential (PET-OMat) chose its cut and starting positions, from which r²SCAN+U relaxed it, with its middle held. A reconstruction may have been missed.", "The remaining notes are on the crystal's structure and ground state.", "In our tests on oxides, the gap in r²SCAN with a U missed measured ones by 0.5 eV on average, and was about as often too wide as too narrow.", "r²SCAN+U can choose the wrong magnetic order, or give one to a crystal that really has none."], "caution": "Some of these results are doubtful; see the notes after them.", "values": {"surface_energy_J_per_m2": 0.75, "ionisation_energy_eV": 7.65, "electron_affinity_eV": 5.34, "ionisation_energy_hse06_eV": 8.48, "electron_affinity_hse06_eV": 5.17, "gap_at_face_eV": 1.71, "filled_surface_states_above_valence_top_eV": 0.6, "tensile_surface_stress_averaged_over_directions_N_per_m": 0.1, "outer_atoms_move_out_from_slab_middle_A": {"O": -0.01}, "moment_within_spheres_of_topmost_atoms_μB": {"Fe": 3.76}, "their_moment_within_spheres_in_the_crystal_μB": {"Fe": 3.9}}, "structure": {"cell": {"a": 7.594, "b": 6.377, "c": 10.347, "beta": 99.67}, "sites": [["Sr", "2e", 0.3326, 0.25, 0.7983], ["Fe", "2a", 0, 0, 0], ["Fe", "2e", 0.3474, 0.25, 0.1974], ["Fe", "2e", 0.7883, 0.25, 0.44], ["P", "2e", 0.2156, 0.25, 0.4807], ["P", "2e", 0.6857, 0.25, 0.1148], ["P", "2e", 0.7453, 0.25, 0.7626], ["O", "2e", 0.0236, 0.25, 0.4042], ["O", "2e", 0.1228, 0.25, 0.0904], ["O", "2e", 0.3475, 0.25, 0.3861], ["O", "2e", 0.494, 0.25, 0.0395], ["O", "2e", 0.6497, 0.25, 0.2584], ["O", "2e", 0.7973, 0.25, 0.6271], ["O", "2e", 0.9215, 0.25, 0.8662], ["O", "4f", 0.2097, 0.5527, 0.9097], ["O", "4f", 0.2467, 0.0594, 0.5745], ["O", "4f", 0.3686, 0.5613, 0.2119]], "relaxed_in": "r²SCAN+U (U = 2.5 eV on Fe)", "starting_structure": "a measured one from the Crystallography Open Database", "slab": {"atoms": 120, "thickness_A": 22.5, "surface_cell": {"a": 6.38, "b": 10.35, "gamma": 90.0}}}, "ground_state": {"method": "r²SCAN+U", "program": "dft", "energy_above_hull_meV_per_atom": 0, "magnetic_order": "ferrimagnetic", "kind_of_order_is_decided_in_this_method": false}, "notes_on_the_results": {"notes": ["The surface stress isn't converged with thickness: a thinner slab gives 0.5 N/m.", "The cut breaks 9.1 Sr–O (2.59 Å) and 6.1 Fe–O (2.13 to 2.28 Å) bonds per nm², for the two new faces together.", "The remaining notes are on the crystal's structure and ground state.", "The magnetic order is undecided, since the lowest states are too close to rank with confidence."]}, "run_times": {"this_property": ["The learned potential PET-OMat, first guess at the structure, which DFT may not use (40 atoms): 13 s on 4 vCPUs (AMD EPYC).", "The learned potential PET-OMat, screening and relaxations of candidate slabs, 4 runs: from 2.8 min (at most 96 atoms, 1 face) to 10 min (at most 200 atoms, 6 faces) on 16 vCPUs (AMD EPYC), summing to 23 min.", "r²SCAN+U relaxation in a fixed cell, 6 runs (spin-polarised, cell with vacuum): from 82 s (80 atoms, 6 k-points, 6 steps) to 4.1 min (120 atoms, 9 k-points, 8 steps) on 16 vCPUs (AMD EPYC), summing to 14 min.", "r²SCAN+U single point, 16 runs (spin-polarised): from 24 s (40 atoms, 36 k-points) to 17 min (120 atoms, 45 k-points, cell with vacuum) on 16 vCPUs (AMD EPYC), summing to 41 min.", "r²SCAN+U single point with band energies, 4 runs (spin-polarised): from 15 s (40 atoms, 18 k-points, bands at 1 k-point) to 5.7 min (120 atoms, 12 k-points, bands at 16 k-points, cell with vacuum) on 16 vCPUs (AMD EPYC), summing to 16 min.", "HSE06 single point with band energies (40 atoms, 18 k-points, bands at 6 k-points, spin-polarised): 2.1 min on 16 vCPUs (AMD EPYC).", "HSE06 single point, 3 runs (80 atoms, 4 k-points, spin-polarised, cell with vacuum): 2.8 to 3.6 min each on 16 vCPUs (AMD EPYC), summing to 9.4 min.", "Together these used 28 vCPU-hours.", "These runs were for 4 cuts of its faces together."]}}